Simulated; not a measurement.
{"formula": "K2SrMgBr6", "space_group": "P2_1/c", "property": "relaxed structure and formation energy", "method": {"name": "r²SCAN+rVV10", "program": "dft"}, "notes": ["A learned potential took the relaxation's first steps, and DFT finished it. No distortion of lower symmetry was looked for, except any that an order of spins or orbitals brings, so the crystal may be unstable against one.", "The hull is built from a list of measured and predicted phases of these elements, in the same method. Most of those were relaxed by a learned potential and then loosely by DFT, which in a few left the potential's cell as it was.", "A label such as Br1 counts that element's sites, in the structure's order.", "The formation energy is relative to bcc K, fcc Sr (ferromagnetic in r²SCAN+rVV10, unlike the real metal; the moments lower that metal by about 8 meV per Sr atom), hcp Mg and solid Br₂.", "Our list of phases has no other structure of this formula, so none was compared.", "The gap of a halide in r²SCAN+rVV10 is typically 25 to 35% too narrow, by our tests."], "structure": {"cell": {"a": 7.416, "b": 7.926, "c": 13.057, "beta": 124.04}, "sites": [["K", "4e", 0.2841, 0.084, 0.7535], ["Sr", "2a", 0, 0, 0], ["Mg", "2d", 0.5, 0, 0.5], ["Br", "4e", 0.1567, 0.0274, 0.2667], ["Br", "4e", 0.2556, 0.6784, 0.0535], ["Br", "4e", 0.385, 0.2088, 0.056]], "relaxed_in": "r²SCAN+rVV10", "before_relaxation": {"source": "a calculated one from the Alexandria database", "space_group": "P2_1/c", "cell": {"a": 7.674, "b": 8.016, "c": 13.378, "beta": 124.62}, "sites": [["K", "4e", 0.2764, 0.072, 0.7519], ["Sr", "2a", 0, 0, 0], ["Mg", "2d", 0.5, 0, 0.5], ["Br", "4e", 0.1624, 0.0287, 0.2665], ["Br", "4e", 0.2649, 0.6865, 0.0513], ["Br", "4e", 0.374, 0.2157, 0.0556]]}}, "values": {"formation_energy_eV_per_atom": -2.021, "energy_above_hull_meV_per_atom": 29, "cohesive_energy_eV_per_atom": 3.47, "band_gap_eV": 5.11, "gap_is_direct": true, "least_direct_gap_eV": 5.11, "density_g_per_cm3": 3.5, "volume_Å3_per_atom": 31.79, "magnetic_order": "none", "dimensions_of_bonding": 3, "is_polar": false, "nearest_neighbours_Å": {"Mg–Br": 2.67, "Sr–Br": 3.0, "K–Br": 3.25}, "neighbours": {"K": "8 Br at 3.25 to 3.83 Å [1 more Br at 4.39 Å]", "Sr": "6 Br (2 at 3.00, 2 at 3.01 and 2 at 3.02 Å) [SrBr₆ octahedron]", "Mg": "6 Br (2 at 2.67, 2 at 2.68 and 2 at 2.70 Å) [MgBr₆ octahedron]", "Br1": "1 Mg at 2.67 Å, 1 Sr at 3.00 Å and 2 K at 3.25 Å", "Br2": "1 Mg at 2.68 Å, 1 Sr at 3.02 Å and 3 K (1 at 3.25, 1 at 3.45 and 1 at 3.83 Å)", "Br3": "1 Mg at 2.70 Å, 1 Sr at 3.01 Å and 3 K (1 at 3.28, 1 at 3.47 and 1 at 3.72 Å)"}, "lowest_mixture_of_other_formulas": [{"formula": "KMgBr3", "space_group": "Pnma", "share_of_atoms": 0.5, "formation_energy_eV_per_atom": -1.839, "structure_is_from": "Alexandria"}, {"formula": "KSr2Br5", "space_group": "P2_1/c", "share_of_atoms": 0.4, "formation_energy_eV_per_atom": -2.334, "structure_is_from": "the Materials Project"}, {"formula": "KBr", "space_group": "Fm-3m", "share_of_atoms": 0.1, "formation_energy_eV_per_atom": -1.979, "structure_is_from": "the Materials Project"}], "energy_above_that_mixture_meV_per_atom": 29}, "notes_on_the_results": {"notes": ["Through its 6 Br, Sr shares corners with 6 Mg. Through its 6 Br, Mg shares corners with 6 Sr. That count leaves out K.", "No moments survive from a start with parallel spins.", "The band gap is direct, at Γ."], "on_the_method": {"known_error": "On compounds with a large volume per atom in our tests, it missed measured formation enthalpies by 0.06 eV per atom and volumes by 1.7% on average. Its competing phases and elements may have used any of our builds. Put on one zero, their energies agreed within 0.13 meV per atom in nine of ten, but about one magnetic run in fifty ended in another state."}}, "run_times": {"relaxation_and_ground_state": ["The learned potential PET-MAD, first guess at the structure, which DFT may not use (20 atoms): 11 s on 4 vCPUs (AMD EPYC).", "r²SCAN+rVV10 single point, 2 runs (20 atoms): 7 s (72 k-points) and 9 s (18 k-points, spin-polarised) on 16 vCPUs.", "r²SCAN+rVV10 relaxation (20 atoms, 18 k-points, 5 steps): 13 s on 16 vCPUs (Intel Xeon).", "r²SCAN+rVV10 single point with band energies, 2 runs (20 atoms, 18 k-points): 17 s (bands at 31 k-points) and 20 s (bands at 68 k-points) on 16 vCPUs (Intel Xeon).", "Together these used 18 vCPU-minutes."]}}